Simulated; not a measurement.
{"series": "A free film of a compound in the phase non-polar orthorhombic (Pbcn) with (100) faces, 6 layers of cations thick, at +3% biaxial strain, bare", "what_changes": "the compound", "about": "These values are gathered from the members' own records, and the series may have further members that aren't given here. A pair of members is compared in the methods that have both. The methods disagree on it if two put it in opposite orders, each by more than any stated margin, and it's otherwise too close to tell if one is within that margin. Signs are counted likewise. A percentage is null where the mean size is within the margin. Agreement between methods doesn't show that they're right.", "quantities": [{"quantity": "the mean surface energy of its two faces, in J/m²", "methods_and_checks": ["Single points, in VASP unless another code is named, on r²SCAN+rVV10 structures that the learned potential PET-MAD searched, at 0 K with static nuclei. One-shot HSE06 is HSE06's energy and levels on r²SCAN+rVV10's orbitals, without self-consistency. r²SCAN+rVV10's bare surface energies, as means over Wulff shapes, against 17 measured on oxides, nearly all by calorimetry on powders: 28% off on average (our mark is 25%), and 7 are too large in size; the changes between them are 79% off (mark 50%), and 37 of 49 go the right way. This missed our marks. The measurements disagree too: monoclinic ZrO2 has 3.45 J/m² by its heat of solution (Radha et al., 2009), and 1.93 by that of adsorbing water (Drazin and Castro, 2015). r²SCAN+rVV10's shifts of the outer atoms, against 18 from diffraction on TiO2, Al2O3, MgO and ZnO: 64% off on average (our mark is 40%), and 12 are too large in size; 16 of 18 have the right sign. This missed our marks. A search with twice the effort, from another seed, found a lower form, by over 0.02 J/m², in 0 of 40 bare films that keep their phase. The largest gain was 0.00 J/m², or 0% of their mean surface energy. The records give the forms so found, but a film with no such start may have missed as much."], "members": [{"member": "HfO2", "note": "A film that we count as having left this phase is 0.20 J/m² lower in r²SCAN+rVV10. Any faces with which it leaves its phase are passed over, so its faces needn't be those that it has at other thicknesses.", "r²SCAN+rVV10": 2.052, "r²SCAN": 1.826, "PBEsol": 1.652, "LDA": 1.828, "one-shot HSE06": 1.658, "HSE06": 1.651}, {"member": "ZrO2", "note": "A film that we count as having left this phase is 0.30 J/m² lower in r²SCAN+rVV10. ZrO2's free Pbcn crystal isn't quite a minimum in r²SCAN+rVV10. Any faces with which it leaves its phase are passed over, so its faces needn't be those that it has at other thicknesses.", "r²SCAN+rVV10": 1.993, "r²SCAN": 1.781, "PBEsol": 1.611, "LDA": 1.806, "one-shot HSE06": 1.641, "HSE06": 1.638}, {"member": "Hf0.5Zr0.5O2", "note": "A film that we count as having left this phase is 0.21 J/m² lower in r²SCAN+rVV10. Any faces with which it leaves its phase are passed over, so its faces needn't be those that it has at other thicknesses.", "r²SCAN+rVV10": 1.979, "r²SCAN": 1.761, "PBEsol": 1.592, "LDA": 1.777, "one-shot HSE06": 1.608, "HSE06": 1.603}], "agreement": {"margin": 0.02, "all methods": {"on_each_member's_sign": {"agree": 3, "disagree": 0}, "on_each_pair's_order": {"agree": 1, "disagree": 0, "too_close_to_tell": 2}}, "r²SCAN against r²SCAN+rVV10": {"on_each_member's_sign": {"agree": 3, "disagree": 0}, "on_each_pair's_order": {"agree": 2, "disagree": 0, "too_close_to_tell": 1}, "mean_difference": -0.219, "mean_absolute_difference_as_percent_of_the_mean_size": 10.9, "mean_absolute_difference_in_changes_between_members_as_percent_of_their_mean_size": 19.2}, "PBEsol against r²SCAN+rVV10": {"on_each_member's_sign": {"agree": 3, "disagree": 0}, "on_each_pair's_order": {"agree": 2, "disagree": 0, "too_close_to_tell": 1}, "mean_difference": -0.39, "mean_absolute_difference_as_percent_of_the_mean_size": 19.4, "mean_absolute_difference_in_changes_between_members_as_percent_of_their_mean_size": 24.7}, "LDA against r²SCAN+rVV10": {"on_each_member's_sign": {"agree": 3, "disagree": 0}, "on_each_pair's_order": {"agree": 2, "disagree": 0, "too_close_to_tell": 1}, "mean_difference": -0.204, "mean_absolute_difference_as_percent_of_the_mean_size": 10.2, "mean_absolute_difference_in_changes_between_members_as_percent_of_their_mean_size": 50.7}, "one-shot HSE06 against r²SCAN+rVV10": {"on_each_member's_sign": {"agree": 3, "disagree": 0}, "on_each_pair's_order": {"agree": 1, "disagree": 0, "too_close_to_tell": 2}, "mean_difference": -0.372, "mean_absolute_difference_as_percent_of_the_mean_size": 18.5, "mean_absolute_difference_in_changes_between_members_as_percent_of_their_mean_size": 57.5}, "HSE06 against r²SCAN+rVV10": {"on_each_member's_sign": {"agree": 3, "disagree": 0}, "on_each_pair's_order": {"agree": 1, "disagree": 0, "too_close_to_tell": 2}, "mean_difference": -0.377, "mean_absolute_difference_as_percent_of_the_mean_size": 18.8, "mean_absolute_difference_in_changes_between_members_as_percent_of_their_mean_size": 63.0}}}, {"quantity": "the film's energy over the compound's usual crystal, in meV per cation", "methods_and_checks": ["Single points, in VASP unless another code is named, on r²SCAN+rVV10 structures that the learned potential PET-MAD searched, at 0 K with static nuclei. One-shot HSE06 is HSE06's energy and levels on r²SCAN+rVV10's orbitals, without self-consistency. r²SCAN+rVV10's bare surface energies, as means over Wulff shapes, against 17 measured on oxides, nearly all by calorimetry on powders: 28% off on average (our mark is 25%), and 7 are too large in size; the changes between them are 79% off (mark 50%), and 37 of 49 go the right way. This missed our marks. The measurements disagree too: monoclinic ZrO2 has 3.45 J/m² by its heat of solution (Radha et al., 2009), and 1.93 by that of adsorbing water (Drazin and Castro, 2015). r²SCAN+rVV10's shifts of the outer atoms, against 18 from diffraction on TiO2, Al2O3, MgO and ZnO: 64% off on average (our mark is 40%), and 12 are too large in size; 16 of 18 have the right sign. This missed our marks. A search with twice the effort, from another seed, found a lower form, by over 0.02 J/m², in 0 of 40 bare films that keep their phase. The largest gain was 0.00 J/m², or 0% of their mean surface energy. The records give the forms so found, but a film with no such start may have missed as much."], "members": [{"member": "HfO2", "note": "A film that we count as having left this phase is 0.20 J/m² lower in r²SCAN+rVV10. Any faces with which it leaves its phase are passed over, so its faces needn't be those that it has at other thicknesses.", "r²SCAN+rVV10": 830.7, "r²SCAN": 721.2, "PBEsol": 710.2, "LDA": 841.9, "one-shot HSE06": 642.5, "HSE06": 640.4}, {"member": "ZrO2", "note": "A film that we count as having left this phase is 0.30 J/m² lower in r²SCAN+rVV10. ZrO2's free Pbcn crystal isn't quite a minimum in r²SCAN+rVV10. Any faces with which it leaves its phase are passed over, so its faces needn't be those that it has at other thicknesses.", "r²SCAN+rVV10": 799.3, "r²SCAN": 703.3, "PBEsol": 693.1, "LDA": 814.3, "one-shot HSE06": 636.7, "HSE06": 639.8}, {"member": "Hf0.5Zr0.5O2", "note": "A film that we count as having left this phase is 0.21 J/m² lower in r²SCAN+rVV10. Any faces with which it leaves its phase are passed over, so its faces needn't be those that it has at other thicknesses.", "r²SCAN+rVV10": 811.3, "r²SCAN": 707.1, "PBEsol": 698.7, "LDA": 827.9, "one-shot HSE06": 634.9, "HSE06": 635.3}], "agreement": {"margin": 3.0, "all methods": {"on_each_member's_sign": {"agree": 3, "disagree": 0}, "on_each_pair's_order": {"agree": 1, "disagree": 1, "too_close_to_tell": 1}}, "r²SCAN against r²SCAN+rVV10": {"on_each_member's_sign": {"agree": 3, "disagree": 0}, "on_each_pair's_order": {"agree": 3, "disagree": 0}, "mean_difference": -103.0, "mean_absolute_difference_as_percent_of_the_mean_size": 12.7, "mean_absolute_difference_in_changes_between_members_as_percent_of_their_mean_size": 43.0}, "PBEsol against r²SCAN+rVV10": {"on_each_member's_sign": {"agree": 3, "disagree": 0}, "on_each_pair's_order": {"agree": 3, "disagree": 0}, "mean_difference": -113.0, "mean_absolute_difference_as_percent_of_the_mean_size": 13.9, "mean_absolute_difference_in_changes_between_members_as_percent_of_their_mean_size": 45.5}, "LDA against r²SCAN+rVV10": {"on_each_member's_sign": {"agree": 3, "disagree": 0}, "on_each_pair's_order": {"agree": 3, "disagree": 0}, "mean_difference": 14.3, "mean_absolute_difference_as_percent_of_the_mean_size": 1.8, "mean_absolute_difference_in_changes_between_members_as_percent_of_their_mean_size": 17.2}, "one-shot HSE06 against r²SCAN+rVV10": {"on_each_member's_sign": {"agree": 3, "disagree": 0}, "on_each_pair's_order": {"agree": 2, "disagree": 0, "too_close_to_tell": 1}, "mean_difference": -176.0, "mean_absolute_difference_as_percent_of_the_mean_size": 21.6, "mean_absolute_difference_in_changes_between_members_as_percent_of_their_mean_size": 81.5}, "HSE06 against r²SCAN+rVV10": {"on_each_member's_sign": {"agree": 3, "disagree": 0}, "on_each_pair's_order": {"agree": 1, "disagree": 1, "too_close_to_tell": 1}, "mean_difference": -175.0, "mean_absolute_difference_as_percent_of_the_mean_size": 21.5, "mean_absolute_difference_in_changes_between_members_as_percent_of_their_mean_size": 98.1}}}, {"quantity": "the film's gap, in eV", "methods_and_checks": ["Single points, in VASP unless another code is named, on r²SCAN+rVV10 structures that the learned potential PET-MAD searched, at 0 K with static nuclei. One-shot HSE06 is HSE06's energy and levels on r²SCAN+rVV10's orbitals, without self-consistency. The crystals' ionisation energies in HSE06, one-shot or self-consistent, against 9 from photoemission on oxides and GaN: 7% off on average (our mark is 10%), and 3 are too large in size; the changes between them are 71% off (mark 50%), and 24 of 27 go the right way. This missed our marks. A search with twice the effort, from another seed, found a lower form, by over 0.02 J/m², in 0 of 40 bare films that keep their phase. The largest gain was 0.00 J/m², or 0% of their mean surface energy. The records give the forms so found, but a film with no such start may have missed as much. One-shot gaps are wider than self-consistent ones by 10% in TiO2, 32% in CeO2, and within 5% of them in our other compounds that had both."], "members": [{"member": "HfO2", "note": "A film that we count as having left this phase is 0.20 J/m² lower in r²SCAN+rVV10. Any faces with which it leaves its phase are passed over, so its faces needn't be those that it has at other thicknesses.", "r²SCAN+rVV10": 4.75, "one-shot HSE06": 5.93, "HSE06": 5.86}, {"member": "ZrO2", "note": "A film that we count as having left this phase is 0.30 J/m² lower in r²SCAN+rVV10. ZrO2's free Pbcn crystal isn't quite a minimum in r²SCAN+rVV10. Any faces with which it leaves its phase are passed over, so its faces needn't be those that it has at other thicknesses.", "r²SCAN+rVV10": 4.56, "one-shot HSE06": 5.77, "HSE06": 5.66}, {"member": "Hf0.5Zr0.5O2", "note": "A film that we count as having left this phase is 0.21 J/m² lower in r²SCAN+rVV10. Any faces with which it leaves its phase are passed over, so its faces needn't be those that it has at other thicknesses.", "r²SCAN+rVV10": 4.58, "one-shot HSE06": 5.8, "HSE06": 5.69}], "agreement": {"margin": 0.05, "all methods": {"on_each_member's_sign": {"agree": 3, "disagree": 0}, "on_each_pair's_order": {"agree": 2, "disagree": 0, "too_close_to_tell": 1}}, "one-shot HSE06 against r²SCAN+rVV10": {"on_each_member's_sign": {"agree": 3, "disagree": 0}, "on_each_pair's_order": {"agree": 2, "disagree": 0, "too_close_to_tell": 1}, "mean_difference": 1.2, "mean_absolute_difference_as_percent_of_the_mean_size": 26.0, "mean_absolute_difference_in_changes_between_members_as_percent_of_their_mean_size": 21.1}, "HSE06 against r²SCAN+rVV10": {"on_each_member's_sign": {"agree": 3, "disagree": 0}, "on_each_pair's_order": {"agree": 2, "disagree": 0, "too_close_to_tell": 1}, "mean_difference": 1.11, "mean_absolute_difference_as_percent_of_the_mean_size": 23.9, "mean_absolute_difference_in_changes_between_members_as_percent_of_their_mean_size": 5.3}}}, {"quantity": "the crystal's ionisation energy through the film's faces, as their mean, in eV", "methods_and_checks": ["Single points, in VASP unless another code is named, on r²SCAN+rVV10 structures that the learned potential PET-MAD searched, at 0 K with static nuclei. One-shot HSE06 is HSE06's energy and levels on r²SCAN+rVV10's orbitals, without self-consistency. The crystals' ionisation energies in HSE06, one-shot or self-consistent, against 9 from photoemission on oxides and GaN: 7% off on average (our mark is 10%), and 3 are too large in size; the changes between them are 71% off (mark 50%), and 24 of 27 go the right way. This missed our marks. A search with twice the effort, from another seed, found a lower form, by over 0.02 J/m², in 0 of 40 bare films that keep their phase. The largest gain was 0.00 J/m², or 0% of their mean surface energy. The records give the forms so found, but a film with no such start may have missed as much. One-shot gaps are wider than self-consistent ones by 10% in TiO2, 32% in CeO2, and within 5% of them in our other compounds that had both."], "members": [{"member": "HfO2", "note": "A film that we count as having left this phase is 0.20 J/m² lower in r²SCAN+rVV10. Any faces with which it leaves its phase are passed over, so its faces needn't be those that it has at other thicknesses.", "r²SCAN+rVV10": 8.09, "one-shot HSE06": 8.83, "HSE06": 8.83}, {"member": "ZrO2", "note": "A film that we count as having left this phase is 0.30 J/m² lower in r²SCAN+rVV10. ZrO2's free Pbcn crystal isn't quite a minimum in r²SCAN+rVV10. Any faces with which it leaves its phase are passed over, so its faces needn't be those that it has at other thicknesses.", "r²SCAN+rVV10": 7.9, "one-shot HSE06": 8.63, "HSE06": 8.63}, {"member": "Hf0.5Zr0.5O2", "note": "A film that we count as having left this phase is 0.21 J/m² lower in r²SCAN+rVV10. Any faces with which it leaves its phase are passed over, so its faces needn't be those that it has at other thicknesses.", "r²SCAN+rVV10": 7.96, "one-shot HSE06": 8.69, "HSE06": 8.7}], "agreement": {"margin": 0.05, "all methods": {"on_each_member's_sign": {"agree": 3, "disagree": 0}, "on_each_pair's_order": {"agree": 3, "disagree": 0}}, "one-shot HSE06 against r²SCAN+rVV10": {"on_each_member's_sign": {"agree": 3, "disagree": 0}, "on_each_pair's_order": {"agree": 3, "disagree": 0}, "mean_difference": 0.733, "mean_absolute_difference_as_percent_of_the_mean_size": 9.2, "mean_absolute_difference_in_changes_between_members_as_percent_of_their_mean_size": 5.3}, "HSE06 against r²SCAN+rVV10": {"on_each_member's_sign": {"agree": 3, "disagree": 0}, "on_each_pair's_order": {"agree": 3, "disagree": 0}, "mean_difference": 0.737, "mean_absolute_difference_as_percent_of_the_mean_size": 9.2, "mean_absolute_difference_in_changes_between_members_as_percent_of_their_mean_size": 5.3}}}, {"quantity": "the mean surface stress, in N/m", "methods_and_checks": ["Single points, in VASP unless another code is named, on r²SCAN+rVV10 structures that the learned potential PET-MAD searched, at 0 K with static nuclei. One-shot HSE06 is HSE06's energy and levels on r²SCAN+rVV10's orbitals, without self-consistency. It hasn't been checked against measurements. A search with twice the effort, from another seed, found a lower form, by over 0.02 J/m², in 0 of 40 bare films that keep their phase. The largest gain was 0.00 J/m², or 0% of their mean surface energy. The records give the forms so found, but a film with no such start may have missed as much."], "members": [{"member": "HfO2", "note": "A film that we count as having left this phase is 0.20 J/m² lower in r²SCAN+rVV10. Any faces with which it leaves its phase are passed over, so its faces needn't be those that it has at other thicknesses.", "r²SCAN+rVV10": -3.22}, {"member": "ZrO2", "note": "A film that we count as having left this phase is 0.30 J/m² lower in r²SCAN+rVV10. ZrO2's free Pbcn crystal isn't quite a minimum in r²SCAN+rVV10. Any faces with which it leaves its phase are passed over, so its faces needn't be those that it has at other thicknesses.", "r²SCAN+rVV10": -2.56}, {"member": "Hf0.5Zr0.5O2", "note": "A film that we count as having left this phase is 0.21 J/m² lower in r²SCAN+rVV10. Any faces with which it leaves its phase are passed over, so its faces needn't be those that it has at other thicknesses.", "r²SCAN+rVV10": -2.93}]}]}